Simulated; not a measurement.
{"material": "amorphous Zn₆₅Al₁₄Si₁₃Sn₈ oxide", "nominal_atomic_percent": {"Al": 6.14, "O": 56.14, "Si": 5.7, "Sn": 3.51, "Zn": 28.51}, "how_its_cells_were_made": "The learned potential PET-MAD-S 1.6 cooled 6 melts of about 99 atoms (starting temperature 2400 to 2800 K) at 52 to 62 K/ps, with its pressure corrected to DFT's, to 45% of their starting temperature, and then to 300 K in a few ps. VASP, in r²SCAN+rVV10 without spin, then relaxed each glass's atoms and volume at 0 K. Springs kept the hot anions from pairing. So fast a quench leaves more disorder than a real glass has, and the composition may really crystallise or unmix.", "cell": "Number 5 of 6. One cell's values scatter about the glass's.", "atoms_in_the_cell": {"Al": 6, "O": 55, "Si": 6, "Sn": 3, "Zn": 28}, "structure": {"method": "A learned potential's quench, last relaxed in r²SCAN+rVV10 by our DFT code.", "cubic_cell_side_angstrom": 10.486, "positions_angstrom": {"Al": [[2.59, 3.68, 10.0], [8.74, 6.92, 0.2], [4.09, 7.21, 6.86], [7.76, 1.06, 0.7], [8.32, 5.16, 2.87], [3.31, 10.01, 5.75]], "O": [[8.57, 5.35, 1.14], [3.89, 5.6, 3.33], [6.97, 4.07, 5.11], [1.65, 9.64, 5.9], [0.95, 4.28, 4.63], [9.17, 3.98, 6.53], [1.32, 2.49, 9.66], [2.6, 5.31, 0.22], [9.3, 3.76, 9.81], [5.06, 1.07, 8.69], [2.77, 7.85, 1.7], [6.86, 2.55, 0.34], [7.32, 10.34, 9.91], [4.94, 7.13, 5.29], [8.55, 1.16, 4.66], [7.26, 0.09, 2.09], [10.15, 9.15, 3.46], [4.07, 9.58, 4.2], [0.21, 6.87, 6.66], [9.15, 6.31, 3.9], [7.48, 6.19, 9.45], [9.49, 1.28, 1.08], [9.18, 8.16, 9.44], [1.38, 9.84, 0.74], [4.23, 4.28, 5.73], [7.49, 6.02, 6.81], [4.18, 8.98, 6.97], [6.71, 0.3, 6.45], [9.19, 9.76, 6.49], [0.44, 1.87, 3.66], [6.7, 3.7, 7.75], [5.29, 6.02, 0.75], [0.93, 4.85, 8.28], [6.65, 5.77, 2.99], [0.86, 3.92, 1.95], [0.22, 10.24, 8.82], [2.84, 2.9, 3.47], [1.91, 7.17, 4.28], [8.62, 3.45, 2.99], [7.38, 9.21, 4.57], [2.71, 6.18, 6.81], [5.42, 8.07, 2.51], [0.67, 2.13, 6.81], [3.53, 1.19, 6.12], [3.74, 3.03, 0.77], [6.87, 8.41, 7.82], [1.87, 7.35, 8.88], [10.43, 7.2, 0.93], [3.64, 3.56, 8.63], [5.2, 6.42, 8.03], [4.58, 0.36, 1.34], [4.64, 8.66, 10.11], [7.51, 7.7, 1.33], [8.7, 1.46, 8.22], [5.44, 1.82, 3.68]], "Si": [[6.83, 6.79, 8.11], [7.58, 4.4, 6.55], [1.34, 6.31, 7.73], [8.0, 10.4, 5.56], [6.19, 6.8, 1.83], [1.26, 3.24, 3.39]], "Sn": [[8.71, 9.86, 8.51], [3.68, 7.65, 3.49], [10.29, 3.11, 8.3]], "Zn": [[5.23, 9.64, 8.57], [6.02, 8.72, 5.88], [2.62, 5.28, 4.96], [3.52, 1.93, 7.78], [0.91, 8.47, 2.14], [8.52, 8.09, 3.38], [4.81, 4.49, 7.54], [3.89, 1.83, 2.34], [5.49, 5.3, 4.56], [6.8, 1.7, 7.94], [6.2, 9.33, 0.78], [9.98, 2.43, 5.3], [0.65, 8.51, 9.8], [9.69, 0.52, 2.93], [3.99, 4.77, 1.64], [0.98, 5.69, 1.18], [3.59, 6.99, 10.32], [7.46, 4.28, 10.14], [7.2, 2.5, 3.79], [3.26, 9.59, 0.76], [10.09, 5.55, 5.38], [5.09, 1.86, 10.44], [9.59, 3.31, 1.21], [4.2, 2.54, 4.97], [5.68, 10.37, 3.23], [0.58, 8.26, 5.18], [0.65, 0.24, 7.01], [0.59, 0.89, 10.43]]}}, "density": {"method": "The volume that VASP's r²SCAN+rVV10 gave after the learned potential's quench.", "known_error": "It was 4% from the measured density (root mean square) in 45 oxide glasses and dense films.", "g_per_cm3": 4.89}, "thermal_conductivity": {"method": "Calculated by the harmonic theory of Allen and Feldman, in r²SCAN+rVV10 without spin, by our plane-wave PAW DFT code. That relaxed the cell's atoms again at its volume, to 0.003 eV/Å, and found its force constants by perturbation theory, at 500 eV and Γ. They were interpolated to 4×4×4 wavevectors, with the long-ranged forces of the Born charges. A mode's diffusivity sums its couplings to the others by the heat flux, and we gave that sum's delta function a Gaussian's standard deviation of 1.1 meV, which is four spacings of the lower half of the modes. The modes have Bose–Einstein statistics, and the structure is frozen at every temperature. Anharmonicity, the long free paths of sound waves, any electrons' heat and a film's interfaces are left out.", "known_error": "It usually reads low, and it failed its check on films. For about 55 bulk oxide glasses at room temperature, it gave a median 0.8 of the measured value, and 0.65 to 1.1 for eight in ten. About a quarter of those were measured as diffusivities, which we multiplied by our own heat capacities. For 19 oxide and nitride films the median was 0.8 too, but that range was 0.5 to 1.6, and it predicted the changes between one laboratory's films no better than assuming none. In–Zn and In–Ga–Zn oxides read 0.45 to 0.75, and no oxide of Hf or Zr could be checked. Other temperatures are nearly unchecked, and the cold values can be much lower still, as Si₃N₄'s was at 100 K.", "at_300_k_w_per_m_k": 0.748, "along_x_y_and_z_at_300_k_w_per_m_k": [0.696, 0.811, 0.738], "by_temperature_w_per_m_k": {"100 K": 0.433, "150 K": 0.563, "200 K": 0.649, "250 K": 0.707, "300 K": 0.748, "400 K": 0.8, "500 K": 0.829, "600 K": 0.846}}, "dielectric_response": {"method": "Perturbation theory in r²SCAN+rVV10 by our DFT code, on a shifted 2×2×2 mesh, with the ions' part from the harmonic modes at Γ. One soft mode can dominate that part in a cell.", "known_error": "These weren't themselves checked against measurements. In 356 oxide cells both constants were a median 2% above those of a method in VASP, whose static constant erred by about 25% against measured oxides. That one was 1.6 to 1.8 times too high for five of nine films with much La or Zr, and only 0.4 to 0.6 of the four highest measured constants, those of Nb₂O₅, SrTa₂O₆, LaLuO₃ and a bismuth borate.", "electronic_dielectric_constant": 3.54, "static_dielectric_constant": 12.9, "mean_born_charges_e": {"Al": 2.74, "O": -1.94, "Si": 3.2, "Sn": 3.88, "Zn": 2.12}}, "run_times": ["r²SCAN+rVV10 relaxation, perturbation theory with a field and Allen–Feldman sums in our DFT code (98 atoms): 461 s on 16 vCPUs (Intel Xeon)."]}